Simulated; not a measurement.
{"material": "amorphous In₈₉W₁₁ oxide", "nominal_atomic_percent": {"In": 33.4, "O": 62.48, "W": 4.13}, "how_its_cells_were_made": "The learned potential PET-MAD-S 1.6 cooled 6 melts of about 98 atoms (starting temperature 3100 to 3500 K) at 69 to 76 K/ps, with its pressure corrected to DFT's, to 45% of their starting temperature, and then to 300 K in a few ps. VASP, in r²SCAN+rVV10 without spin, then relaxed each glass's atoms and volume at 0 K. Springs kept the hot anions from pairing. So fast a quench leaves more disorder than a real glass has, and the composition may really crystallise or unmix.", "cell": "Number 1 of 6. One cell's values scatter about the glass's.", "atoms_in_the_cell": {"In": 34, "O": 63, "W": 4}, "structure": {"method": "A learned potential's quench, last relaxed in r²SCAN+rVV10 by our DFT code.", "cubic_cell_side_angstrom": 11.141, "positions_angstrom": {"In": [[5.7, 7.66, 2.63], [6.59, 4.21, 3.16], [6.1, 3.65, 9.25], [1.0, 5.66, 10.68], [10.11, 5.17, 2.64], [2.74, 3.07, 9.76], [2.27, 0.53, 1.48], [3.49, 6.24, 8.12], [7.03, 8.32, 5.62], [0.56, 4.03, 7.49], [4.17, 10.22, 4.15], [7.1, 11.01, 3.09], [6.46, 4.99, 6.17], [9.52, 10.74, 6.27], [9.54, 5.67, 5.78], [1.17, 2.37, 4.13], [0.14, 2.71, 0.42], [1.61, 8.18, 2.35], [6.14, 1.73, 5.96], [8.04, 2.76, 0.63], [4.65, 9.64, 0.15], [9.21, 2.58, 4.84], [2.98, 4.65, 2.15], [5.09, 5.81, 0.08], [9.28, 8.4, 3.25], [8.72, 2.21, 8.09], [8.78, 10.61, 10.87], [0.79, 7.95, 7.43], [1.13, 8.85, 10.52], [0.51, 0.37, 9.23], [10.11, 0.33, 2.47], [3.46, 3.62, 5.89], [3.36, 7.04, 4.92], [1.08, 10.3, 4.73]], "O": [[9.25, 7.02, 1.53], [4.64, 2.25, 9.89], [7.75, 6.56, 6.51], [0.65, 3.73, 9.68], [5.8, 0.16, 4.69], [3.41, 2.67, 1.28], [7.45, 7.37, 3.64], [1.12, 9.62, 8.63], [5.08, 8.24, 4.63], [0.53, 4.53, 1.34], [0.02, 6.05, 7.04], [7.18, 6.37, 10.81], [3.97, 10.34, 9.23], [8.1, 3.25, 9.76], [8.43, 1.51, 3.12], [2.7, 4.29, 7.99], [11.12, 9.55, 2.96], [5.77, 0.22, 7.68], [9.62, 1.47, 0.47], [5.52, 3.49, 4.93], [3.17, 10.51, 6.39], [8.16, 9.46, 7.33], [4.25, 0.41, 0.77], [4.26, 1.91, 6.88], [6.48, 9.47, 10.15], [5.48, 9.8, 2.35], [7.99, 0.2, 9.08], [9.73, 3.67, 6.81], [2.68, 7.55, 6.76], [10.9, 10.45, 10.92], [0.61, 1.61, 2.2], [10.74, 0.74, 4.66], [2.47, 9.59, 0.9], [2.52, 0.41, 3.66], [8.19, 1.3, 6.17], [2.28, 1.25, 8.33], [3.04, 4.97, 0.0], [11.02, 9.29, 6.07], [10.7, 3.74, 4.03], [5.84, 8.66, 7.51], [0.65, 7.37, 0.72], [8.33, 4.33, 1.89], [8.58, 10.1, 1.78], [1.52, 2.8, 6.12], [1.79, 7.03, 9.3], [4.41, 5.58, 6.16], [9.06, 8.5, 10.17], [10.27, 6.69, 4.06], [6.7, 1.08, 0.39], [6.79, 3.29, 7.37], [8.34, 9.79, 4.61], [2.55, 6.47, 3.09], [8.03, 4.42, 4.72], [9.97, 5.77, 10.17], [10.37, 0.96, 7.79], [1.62, 1.45, 10.77], [2.51, 8.89, 4.11], [5.93, 3.79, 0.28], [5.14, 5.53, 9.14], [5.82, 2.37, 2.44], [4.68, 7.69, 0.77], [5.17, 5.52, 2.34], [2.79, 3.66, 3.9]], "W": [[6.72, 9.95, 8.41], [3.71, 0.3, 7.79], [5.13, 2.06, 0.79], [8.85, 6.91, 10.93]]}}, "density": {"method": "The volume that VASP's r²SCAN+rVV10 gave after the learned potential's quench.", "known_error": "It was 4% from the measured density (root mean square) in 45 oxide glasses and dense films.", "g_per_cm3": 6.78}, "thermal_conductivity": {"method": "Calculated by the harmonic theory of Allen and Feldman, in r²SCAN+rVV10 without spin, by our plane-wave PAW DFT code. That relaxed the cell's atoms again at its volume, to 0.003 eV/Å, and found its force constants by perturbation theory, at 500 eV and Γ. They were interpolated to 4×4×4 wavevectors, with the long-ranged forces of the Born charges. A mode's diffusivity sums its couplings to the others by the heat flux, and we gave that sum's delta function a Gaussian's standard deviation of 1 meV, which is four spacings of the lower half of the modes. The modes have Bose–Einstein statistics, and the structure is frozen at every temperature. Anharmonicity, the long free paths of sound waves, any electrons' heat and a film's interfaces are left out.", "known_error": "It usually reads low, and it failed its check on films. For about 55 bulk oxide glasses at room temperature, it gave a median 0.8 of the measured value, and 0.65 to 1.1 for eight in ten. About a quarter of those were measured as diffusivities, which we multiplied by our own heat capacities. For 19 oxide and nitride films the median was 0.8 too, but that range was 0.5 to 1.6, and it predicted the changes between one laboratory's films no better than assuming none. In–Zn and In–Ga–Zn oxides read 0.45 to 0.75, and no oxide of Hf or Zr could be checked. Other temperatures are nearly unchecked, and the cold values can be much lower still, as Si₃N₄'s was at 100 K.", "at_300_k_w_per_m_k": 0.702, "along_x_y_and_z_at_300_k_w_per_m_k": [0.753, 0.688, 0.665], "by_temperature_w_per_m_k": {"100 K": 0.408, "150 K": 0.527, "200 K": 0.609, "250 K": 0.664, "300 K": 0.702, "400 K": 0.748, "500 K": 0.772, "600 K": 0.787}}, "dielectric_response": {"method": "Perturbation theory in r²SCAN+rVV10 by our DFT code, on a shifted 2×2×2 mesh, with the ions' part from the harmonic modes at Γ. One soft mode can dominate that part in a cell.", "known_error": "These weren't themselves checked against measurements. In 356 oxide cells both constants were a median 2% above those of a method in VASP, whose static constant erred by about 25% against measured oxides. That one was 1.6 to 1.8 times too high for five of nine films with much La or Zr, and only 0.4 to 0.6 of the four highest measured constants, those of Nb₂O₅, SrTa₂O₆, LaLuO₃ and a bismuth borate.", "electronic_dielectric_constant": 4.35, "static_dielectric_constant": 13.9, "mean_born_charges_e": {"In": 3.29, "O": -2.12, "W": 5.41}}, "run_times": ["r²SCAN+rVV10 relaxation, perturbation theory with a field and Allen–Feldman sums in our DFT code (101 atoms): 569 s on 16 vCPUs (AMD EPYC)."]}